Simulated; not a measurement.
{"fragment": "AlI", "formula": "AlI", "covered_by": "Cl*, 8 in the cell, or 7.8 a nm²", "face": "IrAl(110)", "about": "Part of a network of reactions for the thermal atomic layer deposition of IrAl on itself. The slab was cut from the crystal at rev-vdW-DF2's lattice (a = 3.006 Å), and is 6.5 Å thick, with its lowest 50% of atoms held and Al and Ir outermost. In rev-vdW-DF2 it had the lowest surface energy, by only 1 to 3%, of 8 endings of 5 low-index faces that aren't polar, each in its smallest cell, at chemical potentials midway between those of the film's equilibria with its two neighbouring solids. In rev-vdW-DF2's tests of this slab with Cl, CO and an adatom, a finer k-mesh than the energies' moved an energy of adsorption by up to 0.04 eV (2.2%), a wider cell (where the site was the same) by 0.02 eV (1.0%), and more held layers by 0.08 eV (4.1%), where the percentages are of those energies' mean size.", "method": "Plane-wave PAW DFT in our DFT code. rev-vdW-DF2 made the structures and vibrations, from starts that learned potentials proposed, and r²SCAN+rVV10, optB88-vdW and RPBE are single points on those structures. optB88-vdW is close kin to rev-vdW-DF2, so their agreement shows little. RPBE has no dispersion, so it binds large fragments too weakly, to the slab and to each other. A star marks what is adsorbed. Energies are electronic, with no zero-point energy unless they say so. PET-MAD ran with D3 dispersion. The slab is Al32Ir32, with its lowest 32 atoms held, in a cell of 1.02 nm² by 25 Å, with a dipole correction. Its k-mesh is 2×2 shifted for structures and 3×3 for energies, which are extrapolated from a Gaussian smearing of 0.2 eV. Each energy had a search for lower electronic states. rev-vdW-DF2's also tested for a magnet, and the other methods have spin only where it found one. In a bond or a structure the slab's atoms are marked (s) and the layer's (l), and z is from the slab's highest atom under the layer alone. Atoms count as bonded within 1.22 times the sum of their covalent radii plus 0.1 Å, and hollows of different stacking aren't told apart. Wavenumbers are with the slab held still, so by the reduced mass the stretch of a bond to one of its atoms is too low, by up to about half where that atom is much the lighter. The layer is held still too, so the stretch of a heavy atom's bond to one of its light atoms can be several times too low. The layer's copies are spectators, and whatever the equation names is added to them. Every structure has that same count, which stay whole on the slab but are arranged anew, and its energy is taken against the layer alone, as its own search arranged it, which needn't be the lowest way. What is added can squeeze the spectators into the rest of a small cell, which can cost more than on a wide face at this coverage. Only a metal atom that is added, bare or in a complex, may bond to spectators, and not if one of its ligands is their like. Any other bond to one counts as another species, and so as another step. Whether such a layer would form, or last at a process's temperature, isn't tested here.", "the_layer_alone_in_rev-vdW-DF2": {"copies_by_their_bonds": {"Cl to 2 Al and 1 Ir": 8}}, "known_errors": ["Against 9 binding energies of H, O and small molecules on Ru, Rh and Ir, derived from measurements, the mean absolute error was 0.33 eV (29% of the mean size) in rev-vdW-DF2, 0.49 (43%) in r²SCAN+rVV10, 0.33 (29%) in optB88-vdW and 0.29 (25%) in RPBE. In rev-vdW-DF2, all of them were too strong. RPBE's error is mostly that of NH₃ and two alkanes, which it binds too weakly or not at all. In rev-vdW-DF2, 7 differences between them of over 0.2 eV (0.61 on average) were 25% off, and 100% had the right sign. So rev-vdW-DF2 missed our pass mark (0.2 eV and 25%, with differences under 50% off and 85% right in sign). Trends between faces are barely tested. No measured case had a halogen, a precursor or a large ligand, or was on Mo or a compound.", "In all 26 whole reactions that were checked against tabulated enthalpies (of metal halides, carbonyls and RuO₄), all four methods put the way from the gaseous precursor to the film too far uphill, by a mean 1.6 to 1.9 eV a molecule (47% to 57% of the mean size). Their spread doesn't show this error, and how it's shared among the steps is unknown.", "That check is of clean faces. Among spectators only two values were checked, water's binding among O on Ru and CO's barrier to burning among O on Rh (with 0.44 of a layer, against the measured 0.5), and the mean absolute error was 0.18 eV (20% of the mean size) in rev-vdW-DF2, 0.33 (37%) in r²SCAN+rVV10, 0.18 (21%) in optB88-vdW and 0.27 (30%) in RPBE. These are too few for a pass.", "A lower arrangement may exist. A fragment that is no step's reactant has seldom had such a start.", "Of 161 random states and tops on covered faces, a search twice as long from another seed found one lower by over 0.1 eV for 29 (18%), by 1.12 eV at most, and only a higher one for 25. It found one for 1 of the 2 that had none.", "In 14 random cases with no spin in the narrower cells, VASP's r²SCAN+rVV10 gave the saddles' heights over their two ends within 0.008 eV of this program's on average (1.0% of their mean size), and 0.04 eV at worst."], "search": "The learned potential PET-MAD relaxed 64 starts, and then 32 changes to the lowest. Some were set aside, as a spectator rose out of contact with the slab (8 starts). Another learned potential relaxed the lowest again. DFT relaxed 5 of the proposed structures.", "reaction": "AlI(g) → AlI*", "its_energy_eV": {"covered": {"rev-vdW-DF2": -3.15, "r²SCAN+rVV10": -3.73, "optB88-vdW": -3.15, "RPBE": -2.51, "range": "1.22 eV, 39% of their mean size (0.58 eV without RPBE)", "signs": "agree"}, "clean": {"rev-vdW-DF2": -3.4, "r²SCAN+rVV10": -3.99, "optB88-vdW": -3.32, "RPBE": -3.0}}, "rise_from_the_clean_face_eV": {"rev-vdW-DF2": 0.24, "r²SCAN+rVV10": 0.26, "optB88-vdW": 0.18, "RPBE": 0.49, "range": "0.31 eV, 106% of their mean size (0.08 eV without RPBE)", "signs": "agree"}, "in_rev-vdW-DF2": {"bonded": "Al to 1 Ir; Al to a spectator's Cl (×2)", "bonded_on_the_clean_face": "Al to 2 Al and 2 Ir", "bonds_to_the_slab_Å": {"Al1–Ir(s)": [2.47]}, "own_bonds_Å": {"Al1–I2": 2.53}, "bader_charge_e": 1.46, "bader_charges_e": {"Al1": 2.09, "I2": -0.64}, "work_function_eV": {"the_layer_alone": 5.58, "with_it": 5.93}, "wavenumbers_cm-1": "41 51 95 227 250 387", "to_the_nearest_spectators_Å": ["Al1–Cl(l) 2.35", "Al1–Cl(l) 2.36", "I2–Cl(l) 3.51"], "structure_Å": "Al1 0.00 0.00 2.12; I2 0.70 -0.94 4.37; Ir(s) -0.06 -0.35 -0.32; Cl(l) 1.38 1.89 2.17; Cl(l) -2.31 0.10 2.60; Cl(l) 2.42 -2.59 1.79"}, "run_times": ["a search for a fragment's layers with the learned potential PET-MAD (80 atoms): 2,032 s on 16 vCPUs (AMD EPYC).", "anneals by molecular dynamics, and relaxations with a learned potential, and not DFT (72 atoms): 93 s on one shared H100.", "relaxations with a learned potential, and not DFT, 2 runs (72 to 74 atoms): 1 to 2 s each on one shared H100.", "rev-vdW-DF2 relaxation of a slab in our DFT code, 9 runs (72 to 74 atoms): 51 to 108 s each on 16 vCPUs (AMD EPYC, Intel Xeon).", "rev-vdW-DF2 single point on a slab in our DFT code, with a search for lower electronic states, 4 runs (72 to 74 atoms): 19 to 766 s each on 16 vCPUs (AMD EPYC, Intel Xeon).", "a search for a fragment's poses with the learned potential PET-MAD (66 atoms): 81 s on 16 vCPUs (AMD EPYC).", "a search for a fragment's poses among spectators with the learned potential PET-MAD (74 atoms): 305 s on 16 vCPUs (Intel Xeon).", "r²SCAN+rVV10 single point on a slab in our DFT code, with a search for lower electronic states, 2 runs (72 to 74 atoms): 133 to 150 s each on 16 vCPUs (AMD EPYC).", "optB88-vdW single point on a slab in our DFT code, with a search for lower electronic states, 2 runs (72 to 74 atoms): 43 to 48 s each on 16 vCPUs (AMD EPYC, Intel Xeon).", "RPBE single point on a slab in our DFT code, with a search for lower electronic states, 2 runs (72 to 74 atoms): 35 to 116 s each on 16 vCPUs (AMD EPYC, Intel Xeon).", "rev-vdW-DF2 force constants of an adsorbate by finite differences in our DFT code (74 atoms): 186 s on 16 vCPUs (Intel Xeon)."]}